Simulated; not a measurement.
{"formula": "CaCuScTe2Se", "space_group": "Cmcm", "property": "Bader charges", "method": {"name": "r²SCAN, with Bader's analysis of the density", "program": "our DFT code", "known_error": "In our tests on over 100 crystals, our DFT code's and VASP's mean charges of an element differed by 0.01 e in the median, and by about 0.3 e at most, in perchlorates, where our DFT code's match a calculation with all the electrons."}, "notes": ["A Bader charge is not an oxidation state: in a salt it's usually smaller, and in an alloy it also counts how the atoms share the space.", "Our own script averages the atoms' charges, and gives any maximum of the density on a bond between two like atoms of a non-metal or metalloid to those atoms.", "The values leave out spin–orbit coupling.", "The remaining notes are on the crystal's structure and ground state.", "r²SCAN puts Cu's and Ag's filled d levels too high, so such a compound's gap is typically 0.6 to 1.1 eV too narrow, and can close.", "With spin–orbit coupling a gap in r²SCAN is usually too narrow, so it needn't be nearer the real one than the gap without."], "values": {"mean_charges_e": {"Ca": 1.5, "Cu": 0.24, "Sc": 1.72, "Te": -1.13, "Se": -1.21}, "mean_basin_volumes_Å3": {"Ca": 14.8, "Cu": 14.6, "Sc": 11.5, "Te": 38.8, "Se": 29.6}}, "structure": {"cell": {"a": 4.108, "b": 13.896, "c": 10.37}, "sites": [["Ca", "4c", 0, 0.2659, 0.25], ["Cu", "4c", 0, 0.5212, 0.25], ["Sc", "4a", 0, 0, 0], ["Te", "8f", 0, 0.357, 0.5606], ["Se", "4c", 0, 0.9244, 0.25]], "relaxed_in": "r²SCAN", "starting_structure": "a calculated one from the Open Quantum Materials Database"}, "ground_state": {"method": "r²SCAN", "program": "our DFT code", "energy_above_hull_meV_per_atom": 53, "magnetic_order": "none"}, "run_times": {"this_property": ["Our DFT code, r²SCAN single point with Bader charges (12 atoms, 144 k-points): 23 s on 4 vCPUs (AMD EPYC)."]}}